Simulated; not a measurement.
{"material": "amorphous Sn₅₆Mg₂₃Zn₁₆W₅ oxide", "family": "amorphous oxide semiconductors", "design": {"base": "Sn", "second": "Mg", "second_percent": 23, "third": "Zn", "third_percent": 16, "fourth": "W", "fourth_percent": 5}, "nominal_atomic_percent": {"Mg": 8.65, "O": 62.41, "Sn": 21.05, "W": 1.88, "Zn": 6.02}, "method": "One cell of this glass, which learned potentials quenched from the melt and DFT then relaxed. One cell's values scatter about the glass's. Springs kept the hot anions from pairing. So fast a quench leaves more disorder than a real glass has, and the composition may really crystallise or unmix. VASP then calculated the cells in r²SCAN+rVV10 at one k-point, without spin. A cell counts as relaxed if no force is over 0.15 eV/Å. A learned potential proposes how the ions follow a strain or a field, and directions in which it slides are pinned. That can leave one cell's modulus a fifth too high. The moduli are Voigt's averages, an upper bound. Neighbours are counted within 1.32 times the cation's usual distance to its three nearest anions, and their means are over the cations. The mean bond length averages each kind of bond's median. The formation energy is from the elements' crystals and molecules, whose runs had their own cutoff and k-meshes, with no correction. The electrons' responses are plain r²SCAN's. ε∞ is from our DFT code, by perturbation theory on a 3×3×3 mesh, with the cells as VASP had relaxed them. The ions' part of κ is VASP's, with Born charges from a finite field at one k-point. The spectrum is VASP's, of independent electrons on a 3×3×3 mesh, with the empty bands raised by HSE06's shift. Tauc's line is fitted where α is 30,000 to 200,000 per cm, and no gap is given where it ends well below the cells' lowest transitions. The index is at 633 nm, from our DFT code's ε∞, with that spectrum's dispersion.", "check_against_measurements": {"summary": "Against measurements on dense films and bulk glasses of oxides and oxynitrides, this method's mean error, and its root-mean-square error in a change, were: density 1% low and 5% (45 cases); Young's modulus 18% low and 21% (29 cases); index 1% high and 3% (34 cases); dielectric constant κ 3% low and 37% (76 cases); Tauc gap 13% low and 23% (31 cases, and 1 with no value). Over amorphous materials of all sorts, they were 1% high and 2% for 50 bond lengths, and 1% high and 13% for 53 coordination numbers. No formation energy or thermal conductivity was compared. Those cases had ε∞ from VASP's finite field at one k-point, so the index and κ with our DFT code's ε∞ haven't been compared with measurements.", "properties": {"density": {"bar": "met", "least_change_taken_as_resolved": "12%"}, "Young's modulus": {"bar": "missed, with an error in a change of 21% (23% among films), against a bar of 11% and 64% for predicting no change", "least_change_taken_as_resolved": "26%"}, "refractive index": {"bar": "missed, with an error in a change of 4.1% among films, against a bar of 3.5% and 19% for predicting no change", "least_change_taken_as_resolved": "7%"}, "dielectric constant κ": {"bar": "missed, with an error in a change of 37% (45% among films), against a bar of 15% and 90% for predicting no change", "least_change_taken_as_resolved": "57%"}, "mean bond length": {"bar": "missed, with an error in a change of 2.7% among films, against a bar of 2% and 22% for predicting no change", "least_change_taken_as_resolved": "4%"}, "mean coordination number": {"bar": "missed, with an error in a change of 13% (15% among films), against a bar of 10% and 69% for predicting no change", "least_change_taken_as_resolved": "17%"}}}, "atoms_in_the_cell": {"Mg": 9, "O": 63, "Sn": 21, "W": 2, "Zn": 6}, "density_g_per_cm3": 5.884, "youngs_modulus_gpa": 128.409, "mean_coordination": 5.395, "mean_bond_length_angstrom": 2.041, "formation_energy_ev_per_atom": -1.999, "static_dielectric_constant": 14.551, "refractive_index": 2.044, "tauc_gap_ev": 3.151, "bulk_modulus_gpa": 106.806, "shear_modulus_gpa": 49.403, "electronic_dielectric_constant": 4.001, "hse06_gap_between_levels_at_gamma_ev": 2.873, "failures": [], "structure_from_the_learned_potential": {"cubic_cell_side_angstrom": 10.83, "positions_angstrom": {"Mg": [[1.267, 3.62, 5.008], [0.347, 8.851, 4.767], [5.502, 3.126, 0.61], [3.087, 5.374, 8.37], [1.13, 9.546, 8.487], [4.181, 2.518, 6.172], [8.775, 8.536, 3.306], [8.442, 0.161, 5.679], [5.936, 7.049, 3.917]], "O": [[6.736, 8.607, 4.84], [9.069, 6.928, 7.786], [6.788, 0.576, 4.769], [8.977, 2.082, 4.997], [0.702, 2.531, 6.559], [1.174, 0.531, 9.305], [5.687, 2.428, 2.523], [9.671, 10.138, 4.386], [4.75, 5.692, 3.258], [4.003, 10.102, 9.475], [3.906, 0.67, 5.376], [9.042, 1.054, 7.453], [9.088, 0.611, 10.214], [7.712, 6.773, 2.984], [3.132, 2.941, 4.505], [5.298, 7.835, 2.067], [3.392, 6.042, 10.271], [0.897, 5.72, 0.908], [7.134, 5.797, 5.625], [8.421, 7.061, 0.393], [5.428, 7.692, 10.348], [1.196, 8.798, 6.61], [7.93, 8.973, 9.728], [4.489, 10.271, 3.203], [5.818, 3.402, 5.009], [4.051, 8.117, 4.892], [1.498, 4.833, 3.53], [0.596, 8.471, 10.332], [1.995, 3.892, 9.346], [6.144, 7.227, 7.588], [8.111, 9.598, 1.731], [3.21, 1.733, 7.68], [4.332, 1.775, 10.374], [3.031, 1.334, 1.843], [0.138, 6.101, 9.244], [0.942, 1.846, 3.92], [1.732, 5.647, 6.74], [8.478, 1.519, 2.478], [0.652, 2.782, 0.588], [5.949, 10.425, 0.704], [1.478, 7.235, 4.339], [7.904, 9.65, 6.994], [10.262, 3.08, 8.817], [10.754, 0.092, 1.621], [7.132, 2.319, 0.026], [4.35, 4.631, 7.064], [10.048, 4.653, 5.734], [9.301, 7.476, 5.089], [10.0, 9.457, 8.516], [5.115, 9.998, 7.189], [3.836, 4.085, 1.404], [6.224, 5.054, 0.76], [7.994, 3.888, 7.739], [9.979, 5.51, 2.755], [6.779, 0.28, 8.999], [1.821, 9.874, 3.735], [2.78, 9.385, 1.119], [9.073, 4.381, 0.084], [3.265, 7.506, 8.003], [7.886, 4.157, 3.242], [2.672, 6.979, 2.04], [5.794, 2.294, 7.393], [10.749, 7.983, 2.583]], "Sn": [[9.589, 7.663, 9.617], [3.996, 0.039, 0.595], [8.085, 5.366, 1.502], [6.24, 4.305, 6.849], [1.461, 2.231, 8.367], [4.464, 3.802, 3.359], [4.934, 8.445, 8.552], [6.817, 8.475, 0.672], [2.752, 0.853, 3.777], [3.338, 8.648, 2.977], [0.173, 4.385, 10.326], [5.313, 10.074, 5.132], [4.865, 0.913, 8.494], [10.199, 0.896, 3.322], [9.567, 2.949, 6.804], [7.691, 0.615, 0.867], [7.19, 2.337, 3.883], [2.523, 7.398, 6.114], [4.495, 6.129, 1.106], [8.791, 5.59, 4.419], [7.712, 7.699, 6.482]], "W": [[8.452, 10.522, 8.607], [0.904, 6.278, 2.701]], "Zn": [[10.713, 6.04, 7.18], [0.761, 9.258, 1.332], [2.536, 2.898, 0.694], [8.245, 3.157, 9.59], [1.846, 7.054, 10.467], [0.089, 1.036, 10.816]]}}, "structure_relaxed_by_dft": {"cubic_cell_side_angstrom": 10.813, "positions_angstrom": {"Mg": [[1.258, 3.635, 5.002], [0.338, 8.833, 4.767], [5.494, 3.128, 0.615], [3.075, 5.363, 8.358], [1.13, 9.531, 8.475], [4.186, 2.505, 6.156], [8.755, 8.534, 3.307], [8.423, 0.167, 5.674], [5.929, 7.031, 3.915]], "O": [[6.734, 8.592, 4.828], [9.049, 6.92, 7.776], [6.765, 0.578, 4.771], [8.95, 2.081, 4.993], [0.708, 2.528, 6.544], [1.186, 0.526, 9.302], [5.66, 2.42, 2.52], [9.651, 10.121, 4.384], [4.742, 5.683, 3.257], [4.004, 10.08, 9.476], [3.879, 0.656, 5.367], [9.05, 1.048, 7.438], [9.083, 0.623, 10.193], [7.704, 6.768, 2.971], [3.116, 2.939, 4.512], [5.287, 7.824, 2.07], [3.39, 6.035, 10.244], [0.89, 5.737, 0.892], [7.122, 5.788, 5.612], [8.415, 7.045, 0.386], [5.431, 7.661, 10.336], [1.189, 8.77, 6.606], [7.908, 8.964, 9.715], [4.487, 10.262, 3.179], [5.804, 3.398, 5.008], [4.048, 8.107, 4.878], [1.517, 4.818, 3.505], [0.586, 8.467, 10.318], [2.008, 3.873, 9.339], [6.137, 7.21, 7.584], [8.109, 9.584, 1.724], [3.212, 1.714, 7.662], [4.31, 1.785, 10.367], [2.996, 1.332, 1.832], [0.152, 6.091, 9.217], [0.927, 1.845, 3.933], [1.732, 5.624, 6.718], [8.446, 1.517, 2.471], [0.662, 2.795, 0.607], [5.938, 10.403, 0.712], [1.474, 7.216, 4.337], [7.887, 9.637, 6.985], [10.252, 3.08, 8.803], [10.727, 0.096, 1.629], [7.118, 2.325, 0.028], [4.338, 4.627, 7.051], [10.041, 4.641, 5.717], [9.295, 7.464, 5.08], [9.985, 9.438, 8.502], [5.095, 9.974, 7.177], [3.829, 4.084, 1.393], [6.22, 5.049, 0.764], [7.985, 3.887, 7.72], [9.971, 5.481, 2.751], [6.766, 0.294, 8.997], [1.818, 9.847, 3.727], [2.771, 9.358, 1.104], [9.064, 4.377, 0.077], [3.258, 7.488, 7.99], [7.868, 4.149, 3.236], [2.673, 6.961, 2.034], [5.786, 2.302, 7.4], [10.715, 7.965, 2.592]], "Sn": [[9.581, 7.647, 9.602], [3.989, 0.041, 0.612], [8.086, 5.351, 1.501], [6.229, 4.307, 6.841], [1.465, 2.218, 8.348], [4.433, 3.798, 3.35], [4.923, 8.425, 8.549], [6.812, 8.452, 0.683], [2.729, 0.859, 3.768], [3.341, 8.632, 2.962], [0.181, 4.383, 10.311], [5.298, 10.051, 5.119], [4.858, 0.904, 8.485], [10.166, 0.908, 3.321], [9.558, 2.944, 6.795], [7.679, 0.615, 0.852], [7.163, 2.336, 3.876], [2.523, 7.378, 6.1], [4.487, 6.119, 1.096], [8.78, 5.58, 4.409], [7.701, 7.689, 6.47]], "W": [[8.439, 10.503, 8.596], [0.905, 6.272, 2.694]], "Zn": [[10.693, 6.036, 7.159], [0.75, 9.244, 1.341], [2.565, 2.889, 0.612], [8.244, 3.147, 9.57], [1.848, 7.057, 10.443], [0.102, 1.05, 0.001]]}}, "run_times": ["melt and quench on the learned potential PET-MAD-S 1.6, 6 runs (99 to 101 atoms): 2,623 to 4,063 s each on 16 vCPUs (AMD EPYC, Intel Xeon).", "r²SCAN response to a field in our DFT code, 4 runs (99 to 101 atoms): 29 to 33 s each on one H100."]}